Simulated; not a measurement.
{"formula": "C10H8N2S2", "space_group": "C222_1", "property": "band gap", "method": {"name": "HSE06, without phonons or spin–orbit coupling, but for the values that name the coupling", "program": "dft", "known_error": "In our tests on crystals of molecules or rare-gas atoms, HSE06's gap was 2 to 4.6 eV narrower than our G₀W₀'s and 3.8 narrower than one measured band gap, though 0.3 above one edge of absorption."}, "notes": ["HSE06's band edges were sought on its k-mesh, at points where the ground state's bands lie at or near their edges, and where its own levels pointed to a narrower gap. So a place that symmetry doesn't fix is usually taken from those bands, and is only rough.", "Coordinates of k are in the reciprocal axes of the conventional cell."], "values": {"band_gap_eV": 4.54, "gap_type": "indirect", "valence_top_at": "zone-boundary point k = (0, 1, 0)", "conduction_bottom_at": "near k = (0.39, 0, 0)", "least_direct_gap_eV": 4.57, "least_direct_gap_at": "zone-boundary point k = (0, 1, 0)", "band_gap_with_spin_orbit_eV": 4.53}, "structure": {"cell": {"a": 6.485, "b": 8.425, "c": 17.229}, "sites": [["C", "8c", 0.004, 0.0121, 0.1277], ["C", "8c", 0.0307, 0.1279, 0.4282], ["C", "8c", 0.1205, 0.3999, 0.9189], ["C", "8c", 0.1378, 0.4825, 0.1372], ["C", "8c", 0.1653, 0.0616, 0.6614], ["H", "8c", 0.031, 0.3621, 0.5611], ["H", "8c", 0.0012, 0.4279, 0.1619], ["H", "8c", 0.0989, 0.1863, 0.0438], ["H", "8c", 0.1596, 0.0197, 0.856], ["N", "8c", 0.2184, 0.1734, 0.4512], ["S", "8c", 0.1501, 0.2124, 0.7331]], "relaxed_in": "r²SCAN+rVV10", "starting_structure": "a measured one from the Crystallography Open Database"}, "ground_state": {"method": "r²SCAN+rVV10", "program": "dft", "energy_above_hull_meV_per_atom": 246, "band_gap_eV": 3.68, "magnetic_order": "none"}, "notes_on_the_results": {"notes": ["The gap with spin–orbit coupling is HSE06's, less the 0.01 eV that the coupling takes from the gap in r²SCAN on this structure."]}, "run_times": {"this_property": ["HSE06 single point with band energies (44 atoms, 16 k-points, bands at 5 k-points): 22 s on 16 vCPUs (AMD EPYC).", "r²SCAN single point (44 atoms, 24 k-points): 19 s on 4 vCPUs (AMD EPYC).", "r²SCAN single point (44 atoms, 96 k-points): 17 s on 16 vCPUs (AMD EPYC).", "r²SCAN single point with band energies, 2 runs (44 atoms, 24 k-points): 15 s (bands at 29 k-points) and 18 s (bands at 41 k-points) on 16 vCPUs (AMD EPYC).", "r²SCAN+SOC single point with band energies (44 atoms, 24 k-points, with a search for the band edges over many further k-points): 75 s on 16 vCPUs (AMD EPYC).", "Together these used 40 vCPU-minutes.", "Of these, the runs added for a study of the band edges with spin–orbit coupling (methods run: r²SCAN, r²SCAN+SOC) used 35 vCPU-minutes.", "A calculation may also rest on runs that weren't added for it."]}}